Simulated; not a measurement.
{"reaction": "MoOCl4 + NH3 → MoOCl3(NH2) + HCl", "what": "Exchange of Cl in tetrachlorooxomolybdenum with NH3, in the gas", "ligands": {"NH2": "amido"}, "about": "Each species is calculated as one uncharged molecule in vacuum, in its lowest form found, whatever its form in a real solid, liquid or vapour. Molecules are chosen to fill series, and some have never been made.", "series": ["Exchange of X in Mo(O)X4 with NH3, in the gas", "Exchange of Cl in MoOCl4 with a co-reactant, in the gas"], "method": {"program": "The DFT code, in Gaussian basis sets, with all electrons and scalar relativity (X2C).", "structures": "Shapes, conformers and spins were searched with the learned potential OrbMol-v2. The lowest few of each spin were then relaxed in PBE0-D3(BJ), which also gave the harmonic vibrations. That used x2c-TZVPPall on C and H, and the energies' basis on other atoms.", "energies": "Single points on those structures, each with a search for lower electronic states, in x2c-TZVPPall (quadruple zeta from K on) with added diffuse functions, and with no counterpoise correction. Open shells are unrestricted, and so is a singlet where that lowers it. Each species has the spin that is lowest in ωB97M-V, which is the main method. ωB97M(2) is a double hybrid.", "CCSD(T)": "On restricted Hartree–Fock orbitals, in x2c-TZVPPall, plus MP2's change on going to x2c-QZVPPall with added diffuse functions. Hf to Hg instead have cc-pwCVTZ-PP and cc-pwCVQZ-PP, with core potentials. The valence is correlated, with any shells just under it, and the rest is frozen. It isn't extrapolated to a complete basis.", "thermal_terms": "An ideal gas at 1 bar, of rigid rotors with PBE0-D3(BJ)'s unscaled harmonic vibrations. The entropy of modes under about 100 cm⁻¹ is damped by Grimme's formula. Only one conformer counts, so entropies and free energies of floppy molecules are rough. All the methods share these terms, and the spin–orbit shift.", "charges_and_bond_orders": "Intrinsic charges and spin populations come from the DFT code's own form of intrinsic atomic orbitals, and bond orders are Wiberg–Mayer indices in similar orbitals.", "spin_orbit_coupling": "Its shift is that of self-consistent two-component PBE0, in a triple-zeta basis with spin–orbit core potentials on heavy atoms. A light degenerate radical has its first-order lowering instead, and a free F, Cl or Br atom has its hydride's shift plus that lowering (an atom's from the DFT code's built-in PBE atom)."}, "check_against_measurements": "This reaction counts as unchecked, as the check had too few cases like it. On 30 measured exchange enthalpies (nearly all the mean, per ligand, of replacing all of a centre's halides, methyls or hydrides with HF or water), ωB97M-V is off by a mean of 5 kJ/mol (11%), and passes the marks that were set beforehand.", "check_of_the_search": "Of 139 random reactions that were searched again, with 2.5 times the effort and other random starts, 0 of 263 species and 2 of 32 saddles came out over 4 kJ/mol lower. The largest fall in a barrier was 41 kJ/mol (13%). The reaction enthalpies moved by a mean of 0.1 kJ/mol (0.04%). That leaves out 1 whose repeat hadn't ended.", "products_less_reactants": {"enthalpy_at_298_K_kJ_per_mol": {"ωB97M-V": 18.5, "PBE0-D3(BJ)": 25.9, "r²SCAN-D4": 30.8, "ωB97M(2)": 18.9, "CCSD(T)": 8.7}, "agreement": "The 5 values agree on its sign. They span 22 kJ/mol, or 120% of ωB97M-V's.", "its_parts_kJ_per_mol": {"ωB97M-V electronic energy": 27.2, "spin–orbit shift": 0.1, "PBE0-D3(BJ) zero-point energy": -8.9, "heating to 298 K": 0.0}, "PBE0-D3(BJ)_entropy_at_298_K_J_per_mol_K": 16, "ωB97M-V_Gibbs_energy_at_1_bar_kJ_per_mol": {"298 K": 14, "500 K": 10, "700 K": 7}, "D3(BJ)_dispersion's_part_of_PBE0's_value_kJ_per_mol": 0.2}, "barrier": {"path": "One step, in the reactant's spin, in which one molecule of the co-reactant binds to the centre, and passes a hydrogen to the leaving ligand's donor atom. No other mechanism was searched, and one may be faster. Any complex of the two reactants isn't calculated here. Where a Lewis acid meets a base such as NH3 or H2O, the barrier from their complex can be higher by 100 kJ/mol or more.", "search": "It's the lowest found in 16 tries with the learned potential OrbMol-v2, refined in ωB97M-V. It was followed downhill to both sides in ωB97M-V too.", "check_against_measurements": "This kind of step is unchecked, as the check had no such case. A check on 9 measured activation energies (of β-hydride elimination from alkyls of B, Al and Ga, and of the decay of SiH4, Si2H6 and GeH4) missed its marks, as only 5 gave a saddle in PBE0. With ωB97M-V added for such saddles, 9 of the same cases give one, and ωB97M-V is off by a mean of 10 kJ/mol (6.3%), and most on Si2H6, whose saddle lies under its products. Its changes between like molecules are 83% off, and too few are clear for a verdict.", "notes": ["PBE0-D3(BJ) gave no saddle here that could be followed down to both sides, so for this barrier the structures and vibrations of the saddle and the reactants are ωB97M-V's."], "from_the_separate_reactants_to_the_saddle_without_tunnelling": {"enthalpy_at_298_K_kJ_per_mol": {"ωB97M-V": 62.9, "PBE0-D3(BJ)": 56.2, "r²SCAN-D4": 52.7, "ωB97M(2)": 62.6, "CCSD(T)": 60.8}, "agreement": "The 5 values agree on its sign. They span 10 kJ/mol, or 16% of ωB97M-V's.", "its_parts_kJ_per_mol": {"ωB97M-V electronic energy": 68.5, "spin–orbit shift": 0.0, "ωB97M-V zero-point energy": 0.1, "heating to 298 K": -5.7}, "ωB97M-V_entropy_at_298_K_J_per_mol_K": -149, "ωB97M-V_Gibbs_energy_at_1_bar_kJ_per_mol": {"298 K": 107, "500 K": 139, "700 K": 170}, "D3(BJ)_dispersion's_part_of_PBE0's_value_kJ_per_mol": -11.2}, "saddle_in_ωB97M-V_with_PBE0's_charges_and_orders": {"imaginary_wavenumber_cm⁻¹": 276, "breaking": [{"bond": "N–H", "length_Å": 1.18, "order": 0.53}, {"bond": "Mo–Cl", "length_Å": 3.512, "order": 0.07}], "forming": [{"bond": "Cl–H", "length_Å": 1.659, "order": 0.38}, {"bond": "Mo–N", "length_Å": 2.138, "order": 0.58}], "moving_hydrogen's_intrinsic_charge_e": 0.27, "centre's_intrinsic_charge_e": 1.5, "atoms_Å": "Mo 0.000 0.000 0.000; O -1.296 -0.660 0.716; Cl -2.906 0.659 -1.858; Cl 0.417 -1.631 -1.521; Cl 1.786 -0.452 1.251; Cl -0.232 2.125 0.758; N -0.125 1.091 -1.835; H -1.290 1.005 -2.000; H 0.117 2.072 -1.769; H 0.344 0.663 -2.623"}}, "rates": {"method": "Transition-state theory for this one path, with no tunnelling or recrossing, for a free precursor molecule in 100 Pa of the co-reactant. It's capped where the step or its reverse would outrun the collisions of hard spheres 5 Å across. Where the two bind by over about 90 kJ/mol, most of the precursor can be held as their complex, and reacts more slowly than this. It's the forward rate alone, in the high-pressure limit, so a small molecule at a reactor's pressure can be far slower, and a surface far faster. The rates aren't checked against measurements, and an error of 10 kJ/mol changes one 8-fold at 300 °C. The methods share their entropies, whose error can be tenfold too, and isn't in the spread.", "200 °C": {"log10_of_the_rate_per_s": {"ωB97M-V": -4.9, "PBE0-D3(BJ)": -4.1, "r²SCAN-D4": -3.7, "ωB97M(2)": -4.8, "CCSD(T)": -4.6}, "spread_across_methods_in_powers_of_ten": 1.1, "in_ωB97M-V": {"set_by": "the saddle", "ΔH_kJ_per_mol": 63, "log10_of_the_prefactor_of_exp(−ΔH/RT)_per_s": 2.0}}, "300 °C": {"log10_of_the_rate_per_s": {"ωB97M-V": -3.6, "PBE0-D3(BJ)": -3.0, "r²SCAN-D4": -2.7, "ωB97M(2)": -3.6, "CCSD(T)": -3.4}, "spread_across_methods_in_powers_of_ten": 0.9, "in_ωB97M-V": {"set_by": "the saddle", "ΔH_kJ_per_mol": 63, "log10_of_the_prefactor_of_exp(−ΔH/RT)_per_s": 2.1}}, "400 °C": {"log10_of_the_rate_per_s": {"ωB97M-V": -2.7, "PBE0-D3(BJ)": -2.2, "r²SCAN-D4": -1.9, "ωB97M(2)": -2.7, "CCSD(T)": -2.5}, "spread_across_methods_in_powers_of_ten": 0.8, "in_ωB97M-V": {"set_by": "the saddle", "ΔH_kJ_per_mol": 64, "log10_of_the_prefactor_of_exp(−ΔH/RT)_per_s": 2.2}}}, "species": [{"species": "MoOCl4", "name": "tetrachlorooxomolybdenum", "formula": "Cl4MoO", "spin": "singlet", "starts_relaxed": {"by the learned potential": 16, "by DFT, until clearly higher": 3}, "in_PBE0-D3(BJ)": {"bonds_to_the_centre": [{"ligand": "O", "count": 1, "distances_Å": {"Mo–O": 1.633}, "bond_order": 2.02, "relaxed_force_constant_N_per_m": 952, "ligand's_intrinsic_charge_e": -0.33}, {"ligand": "Cl", "count": 4, "distances_Å": {"Mo–Cl": 2.278}, "bond_order": 0.87, "relaxed_force_constant_N_per_m": 212, "ligand's_intrinsic_charge_e": -0.28}], "angles_degrees": {"Cl–Mo–Cl": [86, 87, 151], "Cl–Mo–O": [104]}, "centre's_charge_e": {"intrinsic": 1.46, "Bader": 2.42}, "dipole_moment_D": 0.14, "highest_filled_level_eV": -8.86, "orbital_gap_eV": 3.27, "zero_point_energy_kJ_per_mol": 23.4, "entropy_at_298_K_J_per_mol_K": 379, "strongest_harmonic_infrared_bands_[cm⁻¹,km/mol]": [[153, 33], [263, 2], [404, 6], [414, 396], [1096, 101]], "atoms_Å": "Mo 0.000 0.000 0.000; O -0.665 -0.714 1.310; Cl -1.781 0.538 -1.315; Cl 0.373 -1.719 -1.449; Cl 2.239 -0.049 0.415; Cl 0.089 2.211 0.545"}}, {"species": "NH3", "name": "ammonia", "formula": "H3N", "smiles": "N", "spin": "singlet"}, {"species": "MoOCl3(NH2)", "name": "amidotrichlorooxomolybdenum", "formula": "H2Cl3MoNO", "spin": "singlet", "starts_relaxed": {"by the learned potential": 24, "by DFT, until clearly higher": 5}, "in_PBE0-D3(BJ)": {"bonds_to_the_centre": [{"ligand": "O", "count": 1, "distances_Å": {"Mo–O": 1.638}, "bond_order": 2.01, "relaxed_force_constant_N_per_m": 911, "ligand's_intrinsic_charge_e": -0.37}, {"ligand": "Cl", "count": 1, "distances_Å": {"Mo–Cl": 2.336}, "bond_order": 0.73, "relaxed_force_constant_N_per_m": 123, "ligand's_intrinsic_charge_e": -0.4}, {"ligand": "Cl", "count": 1, "distances_Å": {"Mo–Cl": 2.281}, "bond_order": 0.82, "relaxed_force_constant_N_per_m": 137, "ligand's_intrinsic_charge_e": -0.33}, {"ligand": "Cl", "count": 1, "distances_Å": {"Mo–Cl": 2.307}, "bond_order": 0.81, "relaxed_force_constant_N_per_m": 196, "ligand's_intrinsic_charge_e": -0.34}, {"ligand": "NH2", "count": 1, "distances_Å": {"Mo–N": 1.915}, "bond_order": 1.18, "relaxed_force_constant_N_per_m": 358, "ligand's_intrinsic_charge_e": -0.07}], "angles_degrees": {"Cl–Mo–Cl": [82, 88, 134], "Cl–Mo–N": [83, 93, 161], "Cl–Mo–O": [100, 109, 117], "N–Mo–O": [97]}, "centre's_charge_e": {"intrinsic": 1.51, "Bader": 2.46}, "dipole_moment_D": 4.25, "highest_filled_level_eV": -8.23, "orbital_gap_eV": 3.83, "zero_point_energy_kJ_per_mol": 87.2, "entropy_at_298_K_J_per_mol_K": 401, "strongest_harmonic_infrared_bands_[cm⁻¹,km/mol]": [[440, 93], [633, 70], [658, 92], [1090, 135], [3552, 155]], "atoms_Å": "Mo 0.000 0.000 0.000; O -1.165 -0.925 -0.686; Cl -0.705 1.557 1.592; Cl 2.021 -0.517 -0.923; Cl -0.066 1.843 -1.386; N 0.295 -1.095 1.543; H -0.127 -2.011 1.619; H 0.738 -0.812 2.407"}}, {"species": "HCl", "name": "hydrogen chloride", "formula": "HCl", "smiles": "Cl", "spin": "singlet"}], "run_times": ["search over shapes, conformers and spins, with the learned potential OrbMol-v2, 4 runs (2 to 8 atoms): 9 to 41 s each on 4 vCPUs (AMD EPYC).", "PBE0-D3(BJ) relaxations and vibrations, in the DFT code, 4 runs (2 to 8 atoms): 4 to 694 s each on 4 vCPUs (AMD EPYC).", "single points in four functionals, with PBE0's charges and bond orders, in the DFT code, 6 runs (2 to 8 atoms): 7 to 125 s each on 4 vCPUs (AMD EPYC).", "PBE0 single points without and with spin–orbit coupling, in the DFT code, 7 runs (2 to 10 atoms): 3 to 53 s each on 4 vCPUs (AMD EPYC).", "CCSD(T) in a triple-zeta basis, and MP2 in a quadruple-zeta one, in the DFT code, 4 runs (6 to 10 atoms): 35 to 103 s each on 16 vCPUs (AMD EPYC).", "CCSD(T) in a triple-zeta basis, and MP2 in a quadruple-zeta one, in the DFT code, 3 runs (2 to 4 atoms): 3 to 4 s each on 4 vCPUs (AMD EPYC).", "search for the saddle point, with the learned potential OrbMol-v2 (10 atoms): 247 s on 4 vCPUs (AMD EPYC).", "PBE0-D3(BJ) saddle search and vibrations, in the DFT code (10 atoms): 1,401 s on 8 vCPUs (AMD EPYC).", "ωB97M-V saddle search, relaxations and vibrations, in the DFT code (10 atoms): 1,120 s on 8 vCPUs (AMD EPYC).", "single points in four functionals, with PBE0's charges and bond orders, in the DFT code (10 atoms): 214 s on 8 vCPUs (AMD EPYC)."]}